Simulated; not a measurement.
{"formula": "ScRu2P2", "space_group": "I4/mmm", "property": "relaxed structure and formation energy", "method": {"name": "r²SCAN", "program": "dft", "known_error": "On compounds other than oxides and halides in our tests, it missed measured formation enthalpies by 0.06 eV per atom and volumes by 1.6% on average. Its competing phases and elements may have used any of our builds. Put on one zero, their energies agreed within 0.13 meV per atom in nine of ten, but about one magnetic run in fifty ended in another state."}, "notes": ["A learned potential took the relaxation's first steps, and DFT finished it. No distortion of lower symmetry was looked for, except any that an order of spins or orbitals brings, so the crystal may be unstable against one.", "The hull is built from a list of measured and predicted phases of these elements, in the same method. Most of those were relaxed by a learned potential and then loosely by DFT, which in a few left the potential's cell as it was.", "In our tests the cohesive energies of 22 transition metals missed by 0.4 eV per atom on average, and a compound carries its elements' errors in proportion.", "The states at the Fermi level are averaged over about 0.1 eV.", "The formation energy is relative to hcp Sc (ferromagnetic in r²SCAN, unlike the real metal; the moments lower that metal by about 40 meV per Sc atom), hcp Ru and black P (measured enthalpies usually start from red P or else from white P, which lies higher).", "Our list of phases has no other structure of this formula, so none was compared."], "structure": {"cell": {"a": 3.989, "c": 9.221}, "sites": [["Sc", "2a", 0, 0, 0], ["Ru", "4d", 0, 0.5, 0.25], ["P", "4e", 0, 0, 0.3781]], "relaxed_in": "r²SCAN", "before_relaxation": {"source": "a calculated one from the Alexandria database", "space_group": "I4/mmm", "cell": {"a": 4.017, "c": 9.248}, "sites": [["Sc", "2a", 0, 0, 0], ["Ru", "4d", 0, 0.5, 0.25], ["P", "4e", 0, 0, 0.3787]]}}, "values": {"formation_energy_eV_per_atom": -1.043, "energy_above_hull_meV_per_atom": 0, "cohesive_energy_eV_per_atom": 5.72, "band_gap_eV": 0.0, "states_at_fermi_level_per_eV_per_atom": 0.36, "unenhanced_sommerfeld_coefficient_mJ_per_K2_per_mol_of_atoms": 0.85, "density_g_per_cm3": 6.99, "volume_Å3_per_atom": 14.68, "magnetic_order": "none", "dimensions_of_bonding": 3, "is_polar": false, "nearest_neighbours_Å": {"P–P": 2.25, "Ru–P": 2.32, "Sc–P": 3.04}, "neighbours": {"Sc": "8 P at 3.04 Å and 8 Ru at 3.05 Å [2 more P at 3.49 Å]", "Ru": "4 P at 2.32 Å, 4 Ru at 2.82 Å and 4 Sc at 3.05 Å [RuP₄ tetrahedron, angles 105 to 119°]", "P": "1 P at 2.25 Å, 4 Ru at 2.32 Å and 4 Sc at 3.04 Å"}, "shortest_distances_of_other_pairs_Å": {"Sc–Sc": 3.99}, "lowest_mixture_of_other_formulas": [{"formula": "ScRu6P4", "space_group": "P-6m2", "share_of_atoms": 0.733, "formation_energy_eV_per_atom": -0.792, "structure_is_from": "the Materials Project"}, {"formula": "ScP", "space_group": "Fm-3m", "share_of_atoms": 0.267, "formation_energy_eV_per_atom": -1.693, "structure_is_from": "the Materials Project"}], "energy_above_that_mixture_meV_per_atom": -10}, "notes_on_the_results": {"notes": ["Through its 8 P, Sc shares faces with 4 Sc, edges with 4 Sc and 8 Ru, and corners with 16 Ru. Through its 4 P, Ru shares edges with 4 Sc and 4 Ru, and corners with 8 Sc and 4 Ru (Ru–P–Ru 119°).", "The relaxed crystal is itself among the listed phases, one built by analogy with a form of YRu₂P₂.", "No lower state came from starting with parallel spins."]}, "run_times": {"relaxation_and_ground_state": ["The learned potential PET-MAD, first guess at the structure, which DFT may not use (5 atoms): 18 s on 4 vCPUs (AMD EPYC).", "r²SCAN single point, 5 runs (5 atoms): from 5 s (1,200 k-points) to 9 s (512 k-points, spin-polarised, light settings) on 4 vCPUs, summing to 34 s.", "r²SCAN relaxation, 2 runs (5 atoms, 5 steps): 7 s (512 k-points) and 10 s (1,200 k-points) on 4 vCPUs (AMD EPYC).", "r²SCAN single point with band energies (5 atoms, 600 k-points, bands at 284 k-points): 18 s on 4 vCPUs (Intel Xeon).", "Together these used 5.8 vCPU-minutes."]}}